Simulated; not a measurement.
{"formula": "Hg3AsS4Cl", "space_group": "P6_3mc", "property": "phonon spectrum", "method": {"name": "harmonic phonons by finite displacements in r²SCAN+rVV10", "program": "The DFT code for the forces and phonopy 4.13 for the interpolation, with our own scripts for the force constants and sums", "known_error": "In our tests of r²SCAN on insulators without moments, the highest optical frequency at Γ, without any longitudinal shift, was typically 1.3% from the measured one (91 crystals) and the entropy at 298 K 1.2% (62), with nine in ten within about 6 and 4%, but one soft polar mode was 30% too low."}, "notes": ["The force constants are from frozen waves at 4 distinct wavevectors, on a superlattice that is at least 14 Å across.", "The LO–TO splitting is from Born charges and ε∞ found by perturbation theory with r²SCAN.", "The sums over the modes are given whether or not the crystal survives to each temperature, and leave out anharmonicity and thermal expansion.", "An instability between the calculated wavevectors could be missed, as could a weak one to a uniform strain.", "The Debye temperature is that of a Debye spectrum with the same mean frequency, and can lie far from the usual one, which rests on the sound waves.", "The dispersion's lines are in the reciprocal axes of the conventional cell, and run from Γ up to the wave that doubles the primitive cell. A point with * is interpolated, which is least sure for the lowest branches, and can make a real mode imaginary. At ζ = 0 the longitudinal modes have their shift for that direction.", "The values leave out spin–orbit coupling.", "The remaining notes are on the crystal's structure and ground state.", "The gap in r²SCAN+rVV10 is typically 20 to 30% too narrow, by our tests."], "structure": {"cell": {"a": 7.485, "c": 8.941}, "sites": [["Hg", "6c", 0.4962, 0.5038, 0], ["As", "2a", 0, 0, 0.0208], ["S", "2b", "1/3", "2/3", 0.1411], ["S", "6c", 0.1483, 0.8517, 0.3829], ["Cl", "2b", "1/3", "2/3", 0.718]], "relaxed_in": "r²SCAN+rVV10", "starting_structure": "a measured one from the Crystallography Open Database"}, "values": {"has_imaginary_modes": false, "highest_frequency_cm-1": 384, "optical_frequencies_at_gamma_cm-1": [22, 22, 23, 24, 30, 30, 38, 38, 55, 55, 55, 56, 56, 69, 83, 83, 84, 90, 90, 95, 99, 99, 99, 112, 112, 140, 162, 206, 206, 209, 209, 232, 234, 263, 266, 266, 267, 267, 267, 283, 285, 285, 286, 289, 289, 316, 316, 323, 323, 383, 384], "frequencies_at_zone_boundary_cm-1": {"A": [21, 21, 21, 21, 24, 24, 32, 32, 32, 32, 38, 38, 55, 55, 55, 55, 87, 87, 87, 87, 88, 88, 91, 91, 106, 106, 106, 106, 162, 162, 208, 208, 208, 208, 233, 233, 265, 265, 266, 266, 266, 266, 287, 287, 287, 287, 288, 288, 320, 320, 320, 320, 384, 384], "M": [23, 24, 24, 27, 30, 34, 36, 37, 40, 42, 51, 51, 54, 56, 60, 63, 72, 73, 84, 85, 96, 97, 99, 99, 102, 108, 110, 112, 141, 141, 212, 214, 226, 226, 232, 234, 265, 265, 267, 269, 273, 273, 278, 279, 291, 292, 292, 295, 320, 322, 341, 346, 372, 373], "L": [24, 24, 32, 32, 32, 32, 34, 34, 38, 38, 52, 52, 56, 56, 61, 61, 73, 73, 90, 90, 93, 93, 98, 98, 105, 105, 108, 108, 143, 143, 213, 213, 225, 225, 233, 233, 266, 266, 267, 267, 273, 273, 278, 278, 291, 291, 294, 294, 321, 321, 343, 343, 372, 372]}, "dispersion_cm-1": {"(ζ, 0, 0)": {"ζ = 0": [0, 0, 0, 22, 22, 23, 25, 31, 32, 38, 38, 55, 55, 55, 56, 56, 69, 83, 83, 84, 90, 90, 95, 99, 99, 112, 112, 120, 140, 162, 206, 206, 209, 227, 232, 234, 263, 266, 267, 267, 267, 279, 283, 285, 286, 288, 289, 289, 316, 316, 323, 336, 383, 384], "ζ = 1/4*": [16, 19, 24, 27, 28, 30, 32, 35, 37, 40, 43, 50, 53, 55, 55, 62, 71, 81, 83, 84, 92, 93, 97, 98, 100, 111, 111, 116, 140, 151, 209, 212, 218, 227, 233, 233, 264, 265, 266, 268, 272, 276, 280, 282, 289, 290, 291, 292, 318, 323, 328, 341, 379, 379], "ζ = 1/2": [23, 24, 24, 27, 30, 34, 36, 37, 40, 42, 51, 51, 54, 56, 60, 63, 72, 73, 84, 85, 96, 97, 99, 99, 102, 108, 110, 112, 141, 141, 212, 214, 226, 226, 232, 234, 265, 265, 267, 269, 273, 273, 278, 279, 291, 292, 292, 295, 320, 322, 341, 346, 372, 373]}, "(ζ, ζ, 0)": {"ζ = 0": [0, 0, 0, 22, 22, 23, 25, 31, 32, 38, 38, 55, 55, 55, 56, 56, 69, 83, 83, 84, 90, 90, 95, 99, 99, 112, 112, 120, 140, 162, 206, 206, 209, 227, 232, 234, 263, 266, 267, 267, 267, 279, 283, 285, 286, 288, 289, 289, 316, 316, 323, 336, 383, 384], "ζ = 1/3*": [19, 19, 27, 27, 35, 37, 37, 38, 38, 45, 51, 51, 57, 58, 63, 63, 70, 70, 85, 90, 90, 96, 98, 98, 104, 109, 109, 111, 140, 140, 218, 218, 224, 224, 234, 236, 265, 265, 268, 268, 270, 271, 281, 283, 283, 286, 296, 296, 324, 324, 345, 345, 369, 371], "ζ = 1/2": [23, 24, 24, 27, 30, 34, 36, 37, 40, 42, 51, 51, 54, 56, 60, 63, 72, 73, 84, 85, 96, 97, 99, 99, 102, 108, 110, 112, 141, 141, 212, 214, 226, 226, 232, 234, 265, 265, 267, 269, 273, 273, 278, 279, 291, 292, 292, 295, 320, 322, 341, 346, 372, 373]}, "(0, 0, ζ)": {"ζ = 0": [0, 0, 0, 22, 22, 23, 25, 31, 31, 38, 38, 55, 55, 55, 56, 56, 78, 83, 83, 84, 90, 90, 96, 99, 99, 99, 112, 112, 162, 165, 206, 206, 209, 209, 232, 234, 263, 266, 266, 267, 267, 267, 283, 285, 285, 289, 289, 291, 316, 316, 323, 323, 383, 384], "ζ = 1/4*": [13, 13, 21, 22, 22, 23, 24, 30, 30, 36, 36, 50, 55, 55, 56, 56, 81, 84, 84, 86, 89, 89, 95, 96, 101, 101, 110, 110, 161, 163, 206, 206, 209, 209, 233, 233, 264, 266, 266, 266, 267, 267, 285, 286, 286, 289, 289, 290, 318, 318, 322, 322, 384, 384], "ζ = 1/2": [21, 21, 21, 21, 24, 24, 32, 32, 32, 32, 38, 38, 55, 55, 55, 55, 87, 87, 87, 87, 88, 88, 91, 91, 106, 106, 106, 106, 162, 162, 208, 208, 208, 208, 233, 233, 265, 265, 266, 266, 266, 266, 287, 287, 287, 287, 288, 288, 320, 320, 320, 320, 384, 384]}}, "density_of_states": {"bin_width_cm-1": 20, "percent_of_modes": [1, 17, 10, 5, 12, 7, 0, 3, 0, 0, 4, 7, 0, 13, 9, 1, 5, 2, 3, 1]}, "mean_frequency_cm-1": 163, "mean_frequency_by_element_cm-1": {"Hg": 60, "As": 167, "S": 251, "Cl": 117}, "debye_temperature_of_the_mean_frequency_K": 313, "widest_gap_cm-1": 41, "branch_groups": [{"branches": 28, "range_cm-1": [0, 120], "kinetic_energy_percent": {"Hg": 60, "Cl": 14, "As": 14, "S": 11}}, {"branches": 2, "range_cm-1": [139, 165], "kinetic_energy_percent": {"Cl": 88}}, {"branches": 6, "range_cm-1": [206, 236], "kinetic_energy_percent": {"S": 90}}, {"branches": 12, "range_cm-1": [263, 297], "kinetic_energy_percent": {"S": 91}}, {"branches": 4, "range_cm-1": [316, 346], "kinetic_energy_percent": {"S": 73, "As": 27}}, {"branches": 2, "range_cm-1": [369, 384], "kinetic_energy_percent": {"S": 75, "As": 25}}], "zero_point_energy_meV_per_atom": 30.3, "vibrational_free_energy_meV_per_atom": {"50 K": 28, "100 K": 21, "200 K": -4, "298 K": -41, "600 K": -195, "1000 K": -459}, "vibrational_entropy_J_per_K_mol_atoms": {"50 K": 8.9, "100 K": 17.9, "200 K": 31.1, "298 K": 40.0, "600 K": 56.8, "1000 K": 69.4}, "isochoric_heat_capacity_J_per_K_mol_atoms": {"50 K": 10.3, "100 K": 16.0, "200 K": 21.5, "298 K": 23.2, "600 K": 24.5, "1000 K": 24.8}, "isochoric_specific_heat_at_298_K_J_per_g_K": 0.249, "mean_on_site_force_constant_N_per_m": {"Hg": 79, "As": 182, "S": 131, "Cl": 31}, "rms_displacement_along_one_axis_at_298_K_Å": {"Hg": 0.164, "As": 0.12, "S": 0.127, "Cl": 0.15}, "rms_displacement_along_one_axis_at_0_K_Å": {"Hg": 0.045, "As": 0.046, "S": 0.054, "Cl": 0.067}, "rms_displacement_by_axis_at_298_K_Å": {"Hg": {"c": 0.201, "perpendicular to c": 0.142}, "As": {"c": 0.128, "perpendicular to c": 0.115}, "S": {"c": 0.143, "perpendicular to c": 0.118}, "Cl": {"c": 0.134, "perpendicular to c": 0.158}}}, "ground_state": {"method": "r²SCAN+rVV10", "program": "dft", "energy_above_hull_meV_per_atom": 8, "magnetic_order": "none"}, "notes_on_the_results": {"notes": ["The optical frequencies at Γ are without the shift of the longitudinal modes, which takes none above the highest.", "The zone's boundary is listed only where a wave doubles the cell. The softest mode there has 87% of its kinetic energy on Hg, and moves the atoms mostly perpendicular to c. Hg moves furthest."]}, "run_times": {"this_property": ["r²SCAN+rVV10 single point (18 atoms, 144 k-points): 45 s on 4 vCPUs (AMD EPYC).", "r²SCAN+rVV10 single point, 53 runs: from 26 s (18 atoms, 144 k-points) to 94 s (36 atoms, 72 k-points) on 16 vCPUs, summing to 55 min.", "r²SCAN DFPT permittivity and Born charges with their ground state (18 atoms, 48 k-points, 100-point k-mesh for the density and further k-points of its own for the field's response): 56 s on 16 vCPUs (AMD EPYC).", "phonopy, phonon spectrum and thermal properties from given force constants (18 atoms): 3 s on 4 vCPUs (AMD EPYC).", "phonopy, phonon density of states from given force constants (18 atoms): 2 s on 4 vCPUs (AMD EPYC).", "phonopy, phonon dispersion from given force constants (18 atoms): 2 s on 4 vCPUs (AMD EPYC).", "Together these used 15 vCPU-hours."]}}